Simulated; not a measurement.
{"formula": "AgBiFe2O6(O2)", "space_group": "P1", "property": "surface energy and band edges", "of": {"face": "(0 1 1)", "terminations": ["Ag, with O at 0.38 Å beneath it as cut", "O, with O at 0.81 Å and Bi at 1.52 Å beneath it as cut"]}, "method": {"name": "r²SCAN on a slab", "program": "dft"}, "notes": ["The slab's two sides differ, so its energy and stress are their means, and any pair of numbers is in the order of the terminations.", "The slab is bare and stoichiometric. A learned potential (PET-OMat) chose its cut.", "The values leave out spin–orbit coupling.", "The remaining notes are on the crystal's structure and ground state.", "r²SCAN can choose the wrong magnetic order, or give one to a crystal that really has none."], "caution": "Some of these results are doubtful; see the notes after them.", "structure": {"cell": {"a": 4.949, "b": 5.534, "c": 6.195, "alpha": 66.86, "beta": 77.48, "gamma": 86.31}, "sites": [["Ag", "1a", 0, 0, 0], ["Bi", "1a", 0.6567, 0.1891, 0.4503], ["Fe", "1a", 0.101, 0.6838, 0.5975], ["Fe", "1a", 0.5515, 0.5328, 0.8512], ["O", "1a", 0.0246, -0.0121, 0.3723], ["O", "1a", 0.2505, 0.6357, 0.1509], ["O", "1a", 0.2719, 0.3864, 0.7956], ["O", "1a", 0.3644, 0.6327, 0.3226], ["O", "1a", 0.3889, 0.837, 0.656], ["O", "1a", 0.6238, 0.2442, 0.095], ["O", "1a", 0.8383, 0.7452, 0.8366], ["O", "1a", 0.8449, 0.4851, 0.5931]], "relaxed_in": "r²SCAN", "starting_structure": "a calculated one from the Alexandria database", "slab": {"atoms": 60, "thickness_A": 24.0, "surface_cell": {"a": 4.95, "b": 6.49, "gamma": 98.8}}}, "values": {"mean_surface_energy_J_per_m2": null, "ionisation_energy_eV": null, "electron_affinity_eV": null}, "ground_state": {"method": "r²SCAN", "program": "dft", "energy_above_hull_meV_per_atom": 91, "magnetic_order": "ferrimagnetic"}, "notes_on_the_results": {"notes": ["As cut, the slab has an electric field inside, from a polar cut or from charge that passes between its sides, and it wasn't relaxed. Another termination of this face needn't have one. Such a field tilts a slab's levels, and makes its energy depend on its thickness. So its figures are unreliable, and none is given as a value.", "The cut breaks 6.3 Ag–O (2.27 to 2.30 Å), 3.2 Bi–O (2.45 Å) and 3.2 Fe–O (2.01 Å) bonds per nm², besides 3.2 Ag–O (2.93 Å) and 3.2 Bi–O (3.03 Å) contacts, for the two new faces together.", "In r²SCAN+U (U = 2.5 eV on Fe) the crystal has a gap of 0.27 eV. Here it's relaxed and cut without the U, which our slabs keep only for closed shells, or for magnets with a clear gap. The slab's d or f electrons may still have settled in other orbitals than the crystal's, which isn't checked directly.", "The remaining notes are on the crystal's structure and ground state.", "The crystal's relaxation moved far from the starting structure.", "Started from a learned potential's guess instead, DFT relaxes the crystal into another form, with space group P1 and 12.19 Å³ per atom, which is 6 meV per atom lower, and which the energy above the hull doesn't count.", "Without a U, the gap in r²SCAN of a compound with moments on an open d shell can be several times too narrow."], "on_the_method": {"known_error": "None applies, since it gives no value."}}, "run_times": {"this_property": ["The learned potential PET-OMat, first guess at the structure, which DFT may not use (12 atoms): 11 s on 4 vCPUs (Intel Xeon).", "The learned potential PET-OMat, screening and relaxations of candidate slabs, 5 runs (at most 96 atoms): from 92 s (1 face) to 5.9 min (13 faces) on 16 vCPUs, summing to 15 min.", "r²SCAN single point, 46 runs (spin-polarised): from 12 s (12 atoms, 200 k-points) to 45 min (120 atoms, 40 k-points, cell with vacuum) on 16 vCPUs, summing to 4.6 h.", "r²SCAN relaxation in a fixed cell, 14 runs (spin-polarised, cell with vacuum): from 2.1 min (36 atoms, 16 k-points, 14 steps) to 15 min (120 atoms, 8 k-points, 18 steps) on 16 vCPUs, summing to 86 min.", "r²SCAN relaxation in a fixed cell (120 atoms, 24 k-points, spin-polarised, cell with vacuum, 7 steps): 8.2 min on 32 vCPUs (AMD EPYC).", "r²SCAN single point with band energies, 6 runs (spin-polarised): from 12 s (12 atoms, 140 k-points, bands at 1 k-point) to 31 min (120 atoms, 40 k-points, bands at 17 k-points, cell with vacuum) on 16 vCPUs, summing to 58 min.", "r²SCAN single point with band energies (12 atoms, 48 k-points, bands at 1 k-point, spin-polarised): 28 s on 4 vCPUs (Intel Xeon).", "HSE06 single point with band energies (12 atoms, 48 k-points, bands at 6 k-points, spin-polarised): 29 s on 16 vCPUs (AMD EPYC).", "HSE06 single point, 4 runs (spin-polarised, cell with vacuum): from 2.9 min (36 atoms, 12 k-points) to 24 min (72 atoms, 6 k-points) on 16 vCPUs, summing to 41 min.", "Together these used 132 vCPU-hours.", "These runs were for 9 cuts of its faces together."]}}